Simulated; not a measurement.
{"material": "amorphous Al₀.₇Si₀.₃O₀.₃₇N₀.₈₆ on 4H-SiC", "family": "amorphous insulators on GaN and silicon carbide", "design": {"channel": "4H-SiC", "host": "Al", "guest": "Si", "share": 0.3, "nitrogen": 0.7}, "what": "band alignment of amorphous Al₀.₇Si₀.₃O₀.₃₇N₀.₈₆ on 4H-SiC(0001)", "method": "The line-up is the mean of 10 stacks in r²SCAN, and the insulator's edges are the median of 6 vibrating cells in dielectric-dependent PBE0. All were quenched with the learned potential PET-MAD. The channel's edges are HSE06's, with spin–orbit coupling. The code is our DFT code, but for the channel's lattice and spin–orbit shift and the permittivity, which are VASP's. The interfaces are abrupt, with no interlayer. A stack has a gap if r²SCAN gives it over 0.3 eV at its one k-point. The others are averaged in, and the barriers are unsound if they are the majority. VASP is version 6.6.1, in our patched build r9 for the channel, and our patched build r10 for the permittivity. Stacks and cells of the glass are tested by their structures, with limits of our own, and those that fail are left out of the means. A stack fails if no chain of bonds leads through its insulator, if it holds a molecule of N₂, or if it partly crystallised. A cell of the glass fails for either of the last two reasons, and also counts as partly crystallised if neighbouring cations' bond-order vectors q₆ overlap by over 0.5 on average. One with a bond between two anions is also run in r²SCAN on 2×2×2 k-points, and fails unless it has a gap of at least 0.5 eV there. Any that fail several tests are counted under only one. The method's own check against measurements was made without these tests. PET-MAD gives forces in two ways, as the gradient of its energy and by a quicker direct prediction, which needn't agree with it. The glass alone was quenched with the gradient. The stacks, and the glasses in the method's own check against measurements, were quenched with the direct forces. On average, the middles of the stacks' films are 96% as dense as the glass. The optical permittivity is from r²SCAN in VASP.", "check_against_measurements": {"summary": "Barriers for holes were compared with 18 photoemission values from three groups, mostly of simple oxides on GaN. A change of insulator within one group's values was 0.63 eV off, against 1.03 eV for predicting no change, but among the metal oxides alone it was hardly better than predicting no change. Barriers for electrons failed the same check (1.6 eV off, no better than no change), and oxynitrides, the interface's own dipole and the other properties are unchecked.", "properties": {"barrier for holes": {"bar": "missed, with an error in a change of 0.63 eV, where 0.5 was allowed and predicting no change gives 1.03", "least_change_taken_as_resolved": "0.65 eV"}}, "failed": {"barrier for electrons": "an error in a change of 1.63 eV, against a bar of 0.50 and 1.60 for predicting no change"}}, "known_limit": "Against 12 measured cases on GaN and SiC, ten of this method's conduction edges were within about 0.8 eV, as often high as low. MgO's was about 3 eV too low, and that of an oxide of Al and Ti 1.5 eV too high. So a change in the barrier for electrons between insulators was no better than predicting none.", "caveats": ["By our own rule, a cell is partly crystallised if its cations' strongest Bragg peak is over half a perfect crystal's. Glassy ones have 0.15 to 0.4 of it, and some lie between.", "The hybrid's gaps of these glasses can miss those of real films by about 2 eV either way. Silica's is 9.9 eV against a measured 8.9 (Afanas'ev and Stesmans, 2000), and MgO's barriers on GaN are 2.3 eV for holes and 0.1 for electrons, against a measured 1.2 and 2.8 (Supardan and colleagues, 2019)."], "percent_of_stacks_with_a_gap": 90.0, "channel_gap_ev": 3.137, "values": {"electron_barrier_ev": 0.937, "hole_barrier_ev": 0.596, "insulator_gap_ev": 4.67, "density_g_cm3": 2.993, "optical_permittivity": 3.777}, "standard_errors_of_sampling": {"electron_barrier_ev": 0.144, "hole_barrier_ev": 0.139, "insulator_gap_ev": 0.055, "density_g_cm3": 0.026, "optical_permittivity": 0.027}, "tests_of_the_structures": {"stacks": {"calculated": 10, "passed": 10}, "cells_of_the_glass": {"calculated": 6, "passed": 6}}, "definitions": "The barrier for holes is the channel's valence edge less the insulator's, and that for electrons is the insulator's conduction edge less the channel's. By our own rule, the glass's valence edge passes over one filled level for every 20 anions, which in oxides usually puts it 0.2 to 0.7 eV under the highest, and with nitrogen can put it further. Its conduction edge passes over up to as many empty levels that are spread over fewer than ten atoms.", "run_times": ["r²SCAN and HSE06 on the channel's crystal in our DFT code (8 atoms): 8 s on 16 vCPUs (Intel Xeon).", "melt and quench of the insulator on the channel with PET-MAD, 10 runs (310 atoms): 825 to 1,618 s each on 16 vCPUs (AMD EPYC, Intel Xeon).", "r²SCAN relaxation of the stack in our DFT code, 10 runs (406 atoms): 157 to 269 s each on 16 vCPUs (AMD EPYC, Intel Xeon).", "melt, quench and vibrations of the glass with PET-MAD, on its energy's gradient, 6 runs (133 atoms): 2,555 to 2,663 s each on 4 vCPUs (Intel Xeon).", "r²SCAN relaxation of the glass in our DFT code, 6 runs (133 atoms): 135 to 362 s each on 16 vCPUs (AMD EPYC, Intel Xeon).", "levels of the glass in our DFT code, once with HSE06 and twice with dielectric-dependent PBE0, 6 runs (133 atoms): 129 to 363 s each on 16 vCPUs (AMD EPYC, Intel Xeon)."]}